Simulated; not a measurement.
{"formula": "Hf2Pt2In", "space_group": "P4/mbm", "property": "Bader charges", "method": {"name": "r²SCAN, with Bader's analysis of the density", "program": "our DFT code", "known_error": "In our tests on over 100 crystals, our DFT code's and VASP's mean charges of an element differed by 0.01 e in the median, and by about 0.3 e at most, in perchlorates, where our DFT code's match a calculation with all the electrons."}, "notes": ["A Bader charge is not an oxidation state: in a salt it's usually smaller, and in an alloy it also counts how the atoms share the space.", "Our own script averages the atoms' charges, and gives any maximum of the density on a bond between two like atoms of a non-metal or metalloid to those atoms.", "Electrons between the atoms, as in an electride, count as an atom's unless the density has a maximum there.", "The values leave out spin–orbit coupling."], "structure": {"cell": {"a": 7.558, "c": 3.349}, "sites": [["Hf", "4g", 0.1659, 0.6659, 0], ["Pt", "4h", 0.3689, 0.8689, 0.5], ["In", "2b", 0, 0, 0.5]], "relaxed_in": "r²SCAN", "starting_structure": "a calculated one from the Open Quantum Materials Database"}, "values": {"mean_charges_e": {"Hf": 1.83, "Pt": -1.82, "In": -0.01}, "mean_basin_volumes_Å3": {"Hf": 13.3, "Pt": 23.7, "In": 21.5}}, "ground_state": {"method": "r²SCAN", "program": "our DFT code", "energy_above_hull_meV_per_atom": 13, "magnetic_order": "none"}, "notes_on_the_results": {"notes": ["The remaining notes are on the crystal's structure and ground state.", "The crystal lies 13 meV per atom above another structure of this formula, one built by analogy with a form of Hf₂Pd₂In, in space group P4_2/mnm."]}, "run_times": {"this_property": ["Our DFT code, r²SCAN single point with Bader charges (10 atoms, 450 k-points): 35 s on 4 vCPUs (AMD EPYC)."]}}